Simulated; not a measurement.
{"formula": "AgAuBi", "space_group": "P4/nmm", "property": "plasma frequency and Fermi velocity", "method": {"name": "r²SCAN", "program": "The DFT code and BoltzTraP2 26.3.1", "known_error": "In our tests on 28 metals, its plasma frequencies missed the measured ones by 13% in the median and were mostly too high, most of all in the magnets Fe and FeSn, at 1.7 and 2.6 times the measured."}, "notes": ["BoltzTraP2 interpolated the bands from 360 irreducible k-points. The sums over the Fermi surface are at 300 K, without spin–orbit coupling. The plasma frequency is Drude's, unscreened. All electrons are taken to have one mean free path λ, which isn't calculated. Correlations that make electrons heavier are left out."], "structure": {"origin_choice": 2, "cell": {"a": 4.28, "c": 7.249}, "sites": [["Ag", "2a", 0.75, 0.25, 0], ["Au", "2c", 0.25, 0.25, 0.2672], ["Bi", "2c", 0.25, 0.25, 0.6733]], "relaxed_in": "r²SCAN", "starting_structure": "a calculated one from the Alexandria database"}, "values": {"plasma_frequency_eV": 6.68, "rms_fermi_velocity_1e5_m_per_s": 9.79, "resistivity_times_mean_free_path_1e-16_ohm_m2": 11.2, "lowest_plasma_frequency_eV": 6.09, "highest_plasma_frequency_eV": 6.96, "resistivity_times_mean_free_path_along_best_axis_1e-16_ohm_m2": 10.4, "resistivity_times_mean_free_path_along_worst_axis_1e-16_ohm_m2": 13.3}, "ground_state": {"method": "r²SCAN", "program": "dft", "energy_above_hull_meV_per_atom": 65, "magnetic_order": "none"}, "notes_on_the_results": {"notes": ["The plasma frequency is 6.96 eV in the ab plane and 6.09 along c, with a root mean square of 6.68. On their own k-mesh, these sums have 0.39 states per eV and atom at the Fermi level.", "The resistivity times λ is 10.4 × 10⁻¹⁶ Ω m² in the ab plane and 13.3 along c, with a harmonic mean of 11.2."]}, "run_times": {"this_property": ["r²SCAN single point with band energies, 2 runs (6 atoms, 384 k-points): 15 s (bands at 72 k-points) and 15 s (bands at 147 k-points) on 4 vCPUs (AMD EPYC).", "r²SCAN single point with band energies, 3 runs (6 atoms, 384 k-points): from 7 s to 10 s (both of those: bands at 320 k-points) on 16 vCPUs (AMD EPYC), summing to 26 s.", "BoltzTraP2, band interpolation and Boltzmann transport, 3 runs (6 atoms, 6 bands): from 10 s (147 irreducible k-points) to 13 s (72 irreducible k-points) on 4 vCPUs (AMD EPYC), summing to 34 s.", "Together these used 11 vCPU-minutes."]}}